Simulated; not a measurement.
{"formula": "Mn2RhN", "space_group": "R-3m", "property": "electric field gradients and quadrupole couplings", "method": {"name": "r²SCAN", "program": "dft", "known_error": "In our tests on 74 crystals, none a known magnet or with a U, 83 quadrupole couplings lay typically 10% from the measured ones, but small ones can be far off, and in four salts with nearly degenerate d orbitals Fe's Mössbauer splittings were mostly 1.6 to 3 times too large."}, "notes": ["The gradients are for atoms at rest. Vzz is the tensor's principal value of largest size. A coupling is the size of eQVzz/h, for the isotope's tabulated quadrupole moment Q (Stone, IAEA, INDC(NDS)-0833, 2021).", "The gradients are those of the magnetic state, whose order, uneven filling of the orbitals or slight distortion can give a site a gradient or an asymmetry that the structure's symmetry forbids. Where it makes a site's atoms differ, the largest is given. An NQR line leaves out the hyperfine field of that order, which would split it.", "The remaining notes are on the crystal's structure and ground state.", "r²SCAN can give a metal moments that are too large, or that the real one lacks, and can choose the wrong order.", "r²SCAN's large moments on Mn made several metals' volumes over 5% too large in our tests."], "caution": "Some of these results are doubtful; see the notes after them.", "values": {"sites": {"Mn": {"Vzz_1e21_V_per_m2": -2.64, "asymmetry": 0.18, "Vzz_axis": "at 38° to its shortest bond (to N)", "isotope": "55Mn", "quadrupole_coupling_size_MHz": 21.0, "highest_NQR_line_MHz": 6.27}, "Rh": {"Vzz_1e21_V_per_m2": 1.45, "asymmetry": 0.05}, "N": {"Vzz_1e21_V_per_m2": -1.02, "asymmetry": 0.56, "isotope": "14N", "quadrupole_coupling_size_MHz": 0.504, "highest_NQR_line_MHz": 0.448}}}, "structure": {"cell": {"a": 2.858, "c": 19.654}, "sites": [["Mn", "6c", 0, 0, 0.2278], ["Rh", "3a", 0, 0, 0], ["N", "3b", 0, 0, 0.5]], "relaxed_in": "r²SCAN", "starting_structure": "a calculated one from the Alexandria database"}, "ground_state": {"method": "r²SCAN", "program": "dft", "energy_above_hull_meV_per_atom": 44, "magnetic_order": "antiferromagnetic"}, "notes_on_the_results": {"notes": ["By Löwdin's projections, Mn's d orbitals hold 5.47 electrons, and dxy + dx²−y² − (dxz + dyz)/2 − dz² is −0.01, with z along the axis of Vzz. These counts move charge from anions to cations, so they compare only between sites with like neighbours, and to about 0.03 electron. A positive imbalance makes Vzz more positive, but uneven p orbitals, which aren't counted, often outweigh it.", "At Rh and N, a coarser mesh of k-points may change the gradient by up to a quarter, or by 0.04 × 10²¹ V/m² where it is small.", "The remaining notes are on the crystal's structure and ground state.", "In its magnetic order, a distortion strains the crystal by up to 1.5% and shifts atoms by up to 0.03 Å, which is averaged out in the structure that is given."]}, "run_times": {"this_property": ["r²SCAN single point with electric field gradients, 2 runs (8 atoms, spin-polarised): 34 s (1,936 k-points) and 43 s (4,104 k-points) on 16 vCPUs (AMD EPYC).", "r²SCAN single point (8 atoms, 968 k-points, spin-polarised): 22 s on 16 vCPUs (AMD EPYC).", "Together these used 26 vCPU-minutes."]}}